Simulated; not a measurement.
{"title": "A matched pair for the selective deposition of Al₂O₃: AlEt₃, with aniline as the inhibitor, on Cu(111) and on SiO₂", "precursor": "AlEt₃ [triethylaluminium]", "inhibitor": "aniline", "co-reactant": "H₂O [water]", "series": ["Selective deposition: AlEt₃ [triethylaluminium], after aniline, on two surfaces. The first is each member in turn, and the second is amorphous SiO₂ with 4.1 OH per nm²", "Selective deposition: each precursor, after aniline, on two surfaces. The first is bare Cu(111), and the second is amorphous SiO₂ with 4.1 OH per nm²"], "method": "Plane-wave PAW DFT, on periodic slabs. Learned potentials quenched any glass and proposed the poses and paths, and r²SCAN+rVV10 refined the lowest, so it gives the structures, bond lengths and charges. The other functionals' energies are single points on those structures, with hybrids only where the slab has a gap. A lower pose or path may exist, and only a few sorts of first reaction were searched. On a layer those were up to three sorts at what is left of the surface, and one attack on the inhibitor.", "known_errors": "Such calculations failed our test of whether they predict a measured selectivity. A kinetic rule, which we fixed beforehand, turned their energies into a call of growth on one surface, on the other, or with no selectivity. It was right for 22 of 50 published cases (44%), where always saying “no selectivity” is right for 25. Of the 25 selective cases it got 6 and had 3 backwards, and it called 9 of the other 25 selective. Where all the functionals agreed it was right for 19 of 38. On 24 further cases it got 11, as does that same guess. This tests the slabs, the energies and that rule together, and says nothing of any one energy's accuracy. The simpler comparisons of rates that are given here weren't tested themselves, and neither they nor the methods' agreement should be read as a forecast of whether or where a film grows. Each surface is one small, ideal patch, which is taken to stay as it is. A rate is that of the most reactive site that was found, however scarce, so a face with few such sites can seem as reactive as one with many. Steps, grain boundaries, dirt, later reactions, the precursor's decomposition in the gas and the growth of nuclei are left out, so a ratio of first steps' rates isn't a film's selectivity. This method's transition states missed our check against measurements: r²SCAN+rVV10 put 18 of 19, mostly of small molecules on silicon and metals, lower against the gas than experiments do, and was off by 0.38 eV on average (76% of their mean size, or 3.7 decades in a rate at 250 °C), and rev-vdW-DF2 by 0.30 eV (59%). A second check judged r²SCAN+rVV10's mean errors by pass marks that we fixed beforehand. Its measurements are mostly of small molecules, and its desorptions mostly of weakly bound ones, near 200 K. The 55 free-energy barriers to desorption from metals were 22% off, mostly too high, which passes, but is no better than guessing one value for all (rev-vdW-DF2 was 30% off, mostly too low, and misses). Without Au and Ag r²SCAN+rVV10's error is 32%, which would miss. The 31 on bare oxides and graphite were 18% off, which passes (rev-vdW-DF2 was 29% off, and misses). The 20 prefactors of desorption were 1.5 decades off, mostly too high, which only just passes, but is no better than guessing one value for all. The 16 free-energy barriers to a first reaction on metals were 26% off, mostly too low, which misses (rev-vdW-DF2 was 26% off, mostly too low, and misses). The 14 free-energy barriers to a layer's decomposition on metals were 51% off, mostly too high, which misses, and is no better than guessing one value for all (rev-vdW-DF2 was 50% off, and misses). The worst was four times too high, in a perfect layer that left its fragments no free site, and 3 more layers gave no value. The 10 chances that a precursor reacts at a collision were 4.2 decades off, too high in 8, which misses, and is no better than guessing one value for all (rev-vdW-DF2 was 4.0 decades off, too high in 8, and misses). About half of those references are our estimates from the dose that saturates a face, whereas the calculation is for its best site. The 12 chances that H₂ or CH₄ reacts at a collision with a metal were 1.6 decades off, too high in 12, which passes (rev-vdW-DF2 was 1.0 decades off, too high in 10, and passes). The 43 full layers' densities were 27% off, which misses. On metals the outcome was right for 42 of 43 molecules that react on heating, and 18 of 27 that leave whole, which misses. Another 5 of its slowest cases hadn't ended. No rate was checked for a precursor of Mo, Ru or Hf, on a native oxide, or for any precursor on a layer. The SiO₂ slab isn't in its lowest form. The values here count from the slab as it was prepared, unless they say otherwise.", "definitions": "Energies are electronic ones, in eV, with no zero-point term. A binding energy, a top and a reaction energy count from the surface and the molecule apart, and are negative where they lie lower. A reaction's top is its highest saddle, or what stands in for one, and its products may lie higher still. Its barrier is that top above the whole molecule's bound state, as it's given. No barrier was searched between that state and the gas or a path's start, so the desorption barrier is taken as the binding's size. A reaction's values are those of the site where its path was followed, and its product may lie lower at another. A table of the fastest reaction's rates takes each method's own fastest at each temperature. But on a layer each reaction's way in from the gas was followed too, and gives the top where it's the harder step. A layer's loss counts from the intact layer, with any co-reactant apart. It's that of one of the better-held molecules, so a weaker one may go sooner, and the last ones later. A method that has no value for it is given r²SCAN+rVV10's in the fates. Those and the uptakes are a freshly dosed layer's, before any co-reactant. A star marks what is bound to the surface, and ·H a molecule or ligand that has taken up a hydrogen.", "rates": {"about": "Rates are by transition-state theory, from each named method's energies on r²SCAN+rVV10's structures, with a value for each temperature. The spread is the range of the methods' logarithms. rev-vdW-DF2 and optB88-vdW are close kin, so their agreement shows little. Gases are ideal, with their translation, rigid rotation, symmetry number and spin. Calculated vibrations are r²SCAN+rVV10's harmonic ones, of the whole molecule and of the surface's light atoms that it engages. A small imaginary one counts as real, and any under 50 cm⁻¹ is raised to that. Estimated vibrations come from a rule of ours, which turns a gas's rigid motions into soft vibrations and is fitted to calculated ones, so their prefactors are only typical ones. On 919 calculated states, most of them outside that fit, it misses the free energy's thermal part by 12% on average (about 13-fold in a rate at 280 °C), and by far more with bulky ligands, so it's shifted to match a like calculated state where there is one. For a bulky precursor that is bonded or reacting on an insulator's layer, that shift instead comes from fits of ours to how tightly its structure is held, made on about 4,000 calculated states. With each face left out in turn, they miss those states' thermal part by 5% on average (about threefold in a rate at 250 °C). They're less sure in the most crowded states, and at a top that is no saddle. On a conductor's layer the same fits are used, and are less sure, since they were made on insulators. They're corrected there by half of their mean miss on the clean face, for that precursor or else for others. Every site is taken to cover 0.2 nm², to match the calculated one, to ignore its neighbours and to trap each molecule that strikes it while it's empty. Desorption follows from that by detailed balance. “At once” marks a constant over kT/h, about 10¹³ s⁻¹, where this theory fails and no spread is given. A reaction's rate is how fast an unreacted site is converted for good, if that were its only reaction. A product can fall back until its by-product leaves, or until a further step uses it up, which is assumed to take a second. Only the time that a site spends unreacted is counted, so a rate can exceed that step's. A layer's group that leaves as a molecule counts as lost only once it's in the gas. An H atom that splits off an arriving molecule on a metal is assumed not to return. The rate includes the wait for a molecule, so it can't exceed the collisions, and methods that all reach that limit may still differ on the barrier. Tunnelling, other conformers and a weakly bound molecule's free gliding are left out, so the spread isn't the whole error. These are single steps on an ideal face, and not rates of growth.", "celsius": [150, 250, 350], "pressures_Pa": {"precursor": 10, "inhibitor": 100, "co-reactant": 100}}, "surfaces": {"Cu(111)": {"is": "bare Cu(111)", "work_function_eV": {"r²SCAN+rVV10": 4.93}}, "SiO₂": {"is": "amorphous SiO₂ with 4.1 OH per nm²", "note": "This is one patch of 1.5 nm² of one glass, whose sites differ from each other and from other patches'. It has strained small rings, and hollows about 5 Å deep.", "slab's_band_edges_from_the_vacuum_eV": {"r²SCAN+rVV10": {"highest_filled": -8.15, "lowest_empty": -1.93}, "HSE06-D3(BJ)": {"highest_filled": -9.09, "lowest_empty": -1.75}}}}, "precursor_on_the_clean_surfaces": {"Cu(111)": {"cell": "0.88 nm², 64 atoms before the gas, 4×4 k-points and 510 eV", "doubts": ["Some of these results are doubtful; see the notes after them."], "whole_molecule": {"held_by": "3 bonds between its Al and the face's Cu and 1 bond between its C and the face's Cu", "shortest_distances_Å": {"its Al to the face's Cu": 2.53, "its C to the face's Cu": 2.18}, "its_most_stretched_bond": "Al–C, by 11%", "binding_energy_eV": {"r²SCAN+rVV10": -1.45, "rev-vdW-DF2": -1.02, "optB88-vdW": -1.1, "spread": "0.43 eV (30%)"}, "vibrations": "calculated", "desorption": {"log10_prefactor_per_second_at_250_C": 18.4, "log10_rate_constant_per_second": {"r²SCAN+rVV10": [1.6, 4.8, 7.0], "rev-vdW-DF2": [6.7, 9.0, 10.5], "optB88-vdW": [5.8, 8.2, 9.8], "spread": [5.1, 4.2, 3.5]}}}, "fastest_reaction_by_r²SCAN+rVV10_at_250_C": {"equation": "AlEt₃ → C₆H₁₄Al* + H*, by C–H scission", "doubts": ["Some of these results are doubtful; see the notes after them."], "sort": "scission of one of its C–H bonds", "lengths_at_its_top_Å": {"C–H, parting": 2.58}, "bader_charge_of_the_gas's_atoms_at_its_end_e": -0.46, "reaction_energy_eV": {"r²SCAN+rVV10": -1.15, "rev-vdW-DF2": -0.59, "optB88-vdW": -0.58, "spread": "0.57 eV (50%)"}, "vibrations": "calculated", "log10_prefactor_per_second_at_250_C": 13.3, "notes_on_the_results": {"doubts": ["By r²SCAN+rVV10 at 250 °C its H could return within a second, so its rate holds only if that H is carried off.", "On its path the molecule comes near its periodic image, so the values include that contact.", "Its reaction energy is that of a lower form of the product, to which no way was calculated."]}}, "other_reactions": [{"equation": "AlEt₃ → AlEt₂* + Et*", "doubts": ["Some of these results are doubtful; see the notes after them."], "r²SCAN+rVV10": {"reaction_energy_eV": -1.42}, "notes_on_the_results": {"doubts": ["At 250 °C its product mostly falls back.", "On its path the molecule comes near its periodic image, so the values include that contact."]}}], "notes_on_the_results": {"doubts": ["The bound molecule comes within 2.8 Å of its periodic image, so its energy includes that contact."]}}, "SiO₂": {"cell": "1.45 nm², 101 atoms before the gas, 1×1 k-points and 540 eV", "whole_molecule": {"held_by": "1 bond between its Al and the face's O", "shortest_distances_Å": {"its Al to the face's O": 1.97}, "bader_charge_of_the_bound_molecule_e": 0.06, "binding_energy_eV": {"r²SCAN+rVV10": -1.25, "rev-vdW-DF2": -1.03, "optB88-vdW": -1.23, "HSE06-D3(BJ)": -1.24, "ωB97M-V": -1.19, "spread": "0.22 eV (18%)"}, "vibrations": "calculated", "desorption": {"log10_prefactor_per_second_at_250_C": 19.8, "log10_rate_constant_per_second": {"r²SCAN+rVV10": [6.0, 8.6, 10.4], "rev-vdW-DF2": [8.5, 10.7, 12.1], "optB88-vdW": [6.2, 8.8, 10.6], "HSE06-D3(BJ)": [6.1, 8.7, 10.5], "ωB97M-V": [6.7, 9.2, 10.9], "spread": [2.5, 2.1, 1.7]}}}, "fastest_reaction_by_r²SCAN+rVV10_at_250_C": {"equation": "O–H* + AlEt₃ → O–AlEt₂* + C₂H₆", "sort": "exchange of its Et with the face's O–H", "lengths_at_its_top_Å": {"O–H, parting": 1.13, "Al–C, parting": 2.09, "H–C, forming": 1.54, "Al–O, forming": 2.93}, "reaction_energy_with_the_by_product_in_the_gas_eV": {"r²SCAN+rVV10": -2.68, "rev-vdW-DF2": -2.56, "optB88-vdW": -2.77, "HSE06-D3(BJ)": -2.71, "ωB97M-V": -2.66, "spread": "0.21 eV (8%)"}, "the_same_with_the_product_settled_to_a_lower_form_which_the_rates_do_not_use_eV": {"r²SCAN+rVV10": -2.95, "rev-vdW-DF2": -2.71, "optB88-vdW": -2.92, "HSE06-D3(BJ)": -2.88, "ωB97M-V": -2.91, "spread": "0.24 eV (8%)"}, "desorption_barrier_of_the_by_product_eV": {"r²SCAN+rVV10": 0.27, "rev-vdW-DF2": 0.23, "optB88-vdW": 0.3, "HSE06-D3(BJ)": 0.27, "ωB97M-V": 0.26, "spread": "0.07 eV (26%)"}, "vibrations": "calculated", "log10_prefactor_per_second_at_250_C": 13.3}}}, "inhibitor_on_the_clean_surfaces": {"Cu(111)": {"cell": "0.88 nm², 64 atoms before the gas, 4×4 k-points and 510 eV", "whole_molecule": {"held_by": "1 bond between its N and the face's Cu", "shortest_distances_Å": {"its N to the face's Cu": 2.21}, "bader_charge_of_the_bound_molecule_e": 0.06, "binding_energy_eV": {"r²SCAN+rVV10": -1.18, "rev-vdW-DF2": -0.86, "optB88-vdW": -0.96, "spread": "0.32 eV (27%)"}, "vibrations": "calculated", "desorption": {"log10_prefactor_per_second_at_250_C": 17.2, "log10_rate_constant_per_second": {"r²SCAN+rVV10": [4.3, 6.8, 8.4], "rev-vdW-DF2": [8.1, 9.8, 11.0], "optB88-vdW": [6.9, 8.9, 10.2], "spread": [3.8, 3.0, 2.6]}}}, "fastest_reaction_by_r²SCAN+rVV10_at_250_C": {"equation": "aniline → NHPh* + H*, by N–H scission", "doubts": ["Some of these results are doubtful; see the notes after them."], "sort": "scission of its N–H bond", "lengths_at_its_top_Å": {"N–H, parting": 1.62}, "bader_charge_of_the_gas's_atoms_at_its_end_e": -0.78, "reaction_energy_eV": {"r²SCAN+rVV10": -0.78, "rev-vdW-DF2": -0.26, "optB88-vdW": -0.29, "spread": "0.52 eV (67%)"}, "vibrations": "calculated", "log10_prefactor_per_second_at_250_C": 12.5, "notes_on_the_results": {"doubts": ["By r²SCAN+rVV10 at 250 °C its H could return within a second, so its rate holds only if that H is carried off.", "Its reaction energy is that of a lower form of the product, to which no way was calculated."]}}, "other_reactions": [{"equation": "aniline → C₆H₆N* + H*, by C–H scission", "r²SCAN+rVV10": {"reaction_energy_eV": -0.48}}]}, "SiO₂": {"cell": "1.45 nm², 101 atoms before the gas, 1×1 k-points and 540 eV", "whole_molecule": {"held_by": "1 hydrogen bond between its N and the face's H", "shortest_distances_Å": {"its N to the face's H": 1.73}, "bader_charge_of_the_bound_molecule_e": 0.11, "binding_energy_eV": {"r²SCAN+rVV10": -1.13, "rev-vdW-DF2": -1.03, "optB88-vdW": -1.3, "HSE06-D3(BJ)": -1.16, "ωB97M-V": -1.17, "spread": "0.27 eV (24%)"}, "vibrations": "calculated", "desorption": {"log10_prefactor_per_second_at_250_C": 17.4, "log10_rate_constant_per_second": {"r²SCAN+rVV10": [5.1, 7.5, 9.0], "rev-vdW-DF2": [6.3, 8.5, 9.9], "optB88-vdW": [3.1, 5.8, 7.7], "HSE06-D3(BJ)": [4.7, 7.2, 8.8], "ωB97M-V": [4.7, 7.1, 8.7], "spread": [3.2, 2.7, 2.2]}}}, "fastest_reaction_by_r²SCAN+rVV10_at_250_C": {"equation": "OH* + aniline → NHPh* + H₂O", "doubts": ["Some of these results are doubtful; see the notes after them."], "sort": "condensation of its N–H with the face's O–H group", "lengths_at_its_top_Å": {"N–H, parting": 1.34, "O–H, parting": 1.34, "Si–N, forming": 1.85, "H–O, forming": 1.18}, "desorption_barrier_of_the_by_product_eV": {"r²SCAN+rVV10": 0.5, "rev-vdW-DF2": 0.38, "optB88-vdW": 0.46, "HSE06-D3(BJ)": 0.39, "ωB97M-V": 0.47, "spread": "0.12 eV (24%)"}, "vibrations": "calculated", "log10_prefactor_per_second_at_250_C": 11.8, "notes_on_the_results": {"doubts": ["An approximate top stands in for its transition state, so its rate is rough.", "Its top is a saddle that a separate search of ours found, and wasn't converged again here."]}}, "other_reactions": [{"equation": "aniline → NHPh* + H*, by N–H scission, opening one of the face's Si–O bonds", "r²SCAN+rVV10": {"reaction_energy_eV": -0.46}, "notes_on_the_results": {"doubts": ["At 250 °C its product mostly falls back."]}}]}}, "inhibitor_layers": {"Cu(111)": {"form": "a layer of C₆H₆N from aniline, held by N–Cu bonds (aniline → C₆H₆N* + ½ H₂)", "height_Å": 6.4, "bonds_to_the_face": {"N–Cu": {"for_each_molecule": 2.0, "mean_Å": 2.04}}, "share_of_the_face_hidden_from_above": 1.0, "widest_opening_from_above_Å": 0.1, "widest_opening_with_one_missing_Å": 1.8, "energy_of_adding_the_first_eV": {"r²SCAN+rVV10": -0.46, "rev-vdW-DF2": -0.1, "optB88-vdW": -0.18, "spread": "0.36 eV (78%)"}, "loss_by_H₂O": {"equation": "C₆H₆N* + H₂O → aniline + OH*", "doubts": ["Some of these results are doubtful; see the notes after them."], "reaction_energy_with_the_by_product_in_the_gas_eV": {"r²SCAN+rVV10": 0.24, "rev-vdW-DF2": 0.18, "optB88-vdW": 0.34, "spread": "0.16 eV (67%)"}, "the_same_with_the_product_settled_to_a_lower_form_which_the_rates_do_not_use_eV": {"r²SCAN+rVV10": 0.1, "rev-vdW-DF2": 0.03, "optB88-vdW": 0.17, "spread": "0.14 eV (140%)"}, "vibrations": "calculated", "log10_rate_per_molecule_per_second": {"r²SCAN+rVV10": [0.7, 0.9, 1.0], "rev-vdW-DF2": [-0.9, -0.4, 0.0], "optB88-vdW": [-0.5, 0.0, 0.3], "spread": [1.6, 1.3, 1.0]}, "notes_on_the_results": {"doubts": ["The layer is crowded, in that its weakest molecule gains 0.6 eV less than a lone one in r²SCAN+rVV10. Any one molecule's loss can relieve that, so a fast loss may only thin the layer."]}}, "notes_on_the_results": {"doubts": ["At 200 °C, with the inhibitor at 100 Pa and what it gives off at 0.1 Pa, this layer's free energy is about 1.2 eV a cell above that of the clean face, by r²SCAN+rVV10 and a lone molecule's thermal terms. So it would fill only with more of the inhibitor, or less of that gas."]}}, "SiO₂": {"form": "a layer of C₆H₆N from aniline, held by N–Si bonds, in place of some of the face's OH (aniline + OH* → C₆H₆N* + H₂O)", "molecules_in_the_cell": 5, "molecules_per_nm2": 3.4, "height_Å": 3.9, "bonds_to_the_face": {"N–Si": {"mean_Å": 1.7}}, "hydrogen_bonds": {"the face's O–H to its N": {"for_each_molecule": 0.2, "mean_Å": 1.78}, "its N–H to the face's O": {"for_each_molecule": 0.2, "mean_Å": 2.17}}, "share_of_the_face_hidden_from_above": 0.81, "widest_opening_from_above_Å": 3.2, "widest_opening_with_one_missing_Å": 4.3, "energy_of_adding_the_first_eV": {"r²SCAN+rVV10": 0.11, "rev-vdW-DF2": 0.12, "optB88-vdW": -0.07, "HSE06-D3(BJ)": -0.05, "ωB97M-V": 0.0, "spread": "0.19 eV (173%)"}, "notes_on_the_results": {"doubts": ["By r²SCAN+rVV10 this form wouldn't be taken up in 100 s at 100 Pa and then stay for a second, between 100 and 300 °C, so the layer may not form.", "At 200 °C, with the inhibitor at 100 Pa and what it gives off at 0.1 Pa, this layer's free energy is about 0.4 eV a cell above that of a layer of 1 molecule, by r²SCAN+rVV10 and a lone molecule's thermal terms. So it would fill only with more of the inhibitor, or less of that gas."]}}}, "precursor_on_a_full_layer": {"Cu(111)": {"note": "These take the layer as given, though r²SCAN+rVV10 doesn't show it to stay at 350 °C.", "cell": "1.48 nm², with 212 atoms in the slab and its layer, 2×2 k-points and a cutoff of 510 eV", "whole_molecule": {"held_by": "no bond or hydrogen bond, going by distances", "shortest_distances_Å": {"its Al to an inhibitor's H": 2.56}, "height_of_its_Al_above_the_undisturbed_layer's_highest_heavy_atom_Å": 3.1, "bader_charge_of_the_bound_molecule_e": 0.0, "binding_energy_eV": {"r²SCAN+rVV10": -0.54, "rev-vdW-DF2": -0.49, "optB88-vdW": -0.71, "spread": "0.22 eV (41%)"}, "vibrations": "estimated", "desorption": {"log10_rate_constant_per_second": {"r²SCAN+rVV10": [12.4, "at once", "at once"], "rev-vdW-DF2": ["at once", "at once", "at once"], "optB88-vdW": [10.4, 11.8, 12.7]}}}}, "SiO₂": "It wasn't calculated, since this layer isn't shown to stay at any of these temperatures, by any of the methods."}, "precursor_on_a_layer_with_one_molecule_missing": {"Cu(111)": {"note": "These take the layer as given, though r²SCAN+rVV10 doesn't show it to stay at 350 °C.", "cell": "1.48 nm², with 199 atoms in the slab and its layer, 2×2 k-points and a cutoff of 510 eV", "whole_molecule": {"held_by": "no bond or hydrogen bond, going by distances", "shortest_distances_Å": {"its Al to an inhibitor's C": 2.58}, "height_of_its_Al_above_the_undisturbed_layer's_highest_heavy_atom_Å": 1.9, "bader_charge_of_the_bound_molecule_e": -0.01, "binding_energy_eV": {"r²SCAN+rVV10": -0.72, "rev-vdW-DF2": -0.63, "optB88-vdW": -0.89, "spread": "0.26 eV (36%)"}, "vibrations": "estimated", "desorption": {"log10_prefactor_per_second_at_250_C": 17.5, "log10_rate_constant_per_second": {"r²SCAN+rVV10": [10.2, 11.6, 12.6], "rev-vdW-DF2": [11.3, 12.5, "at once"], "optB88-vdW": [8.2, 10.0, 11.2], "spread": [3.1, 2.5, null]}}}, "fastest_reaction_by_r²SCAN+rVV10_at_250_C": {"equation": "AlEt₃ → C₆H₁₄Al* + H*, by C–H scission", "doubts": ["Some of these results are doubtful; see the notes after them."], "sort": "scission of one of its C–H bonds", "lengths_at_its_top_Å": {"C–H, parting": 2.39}, "reaction_energy_eV": {"r²SCAN+rVV10": 0.12, "rev-vdW-DF2": 0.48, "optB88-vdW": 0.27, "spread": "0.36 eV (300%)"}, "vibrations": "estimated", "log10_prefactor_per_second_at_250_C": 10.1, "notes_on_the_results": {"doubts": ["By r²SCAN+rVV10 at 250 °C its H could return within a second, so its rate holds only if that H is carried off."]}}}, "SiO₂": "It wasn't calculated, since this layer isn't shown to stay at any of these temperatures, by any of the methods."}, "comparison": {"about": "These are calculated steps on ideal slabs, and no forecast of whether or where a film grows, even where the methods agree. A rule that we built on such steps called 22 of 50 published cases of selective deposition rightly (44%), where always saying “no selectivity” gets 25. What follows comes from the same states as the rates above. The precursor's uptake is how often an empty site gains it for at least a second. Where the bound molecule stays that long, every collision is assumed to count, less any that a calculated saddle before that state turns back. Otherwise it's the collisions times the chance of its likeliest reaction that leaves its central atom there. It has a range where a product can fall back or carry that atom off, or where the whole molecule, if it ignored its neighbours, would fill most sites but leaves within a second, as the further step that uses that state up takes a second or no time. Where r²SCAN+rVV10 has a by-product leave within that second, its calculated exit is the further step, and gives no range. By our own criterion the inhibitor stays where a lone molecule takes the layer's form within 100 s at 100 Pa, and then can't return to the gas within a second. A form that loses an H to a metal, or an acidic one to a bare metallic nitride's N or a metal's adsorbed O (whose hop to the metal is assumed), stays instead unless it's over 0.2 eV uphill in free energy, with that H adsorbed or gone as H₂ at 0.1 Pa, and always where we lack the H's energy. The layer is then taken to be complete, unless heat removes one of its molecules, or takes one over the top of a scission on a metal (other than a β hydrogen's), within a second, which may only thin it, and the precursor then has no rate. Nor has it where a form that wouldn't last crosses such a top, or loses one of two fragments other than H, sooner than it returns to the gas. Otherwise, where no form stays the surface is taken to be clean, though a few molecules may still break there, and where only another form does, whose layer wasn't calculated, the precursor has no rate. A layer is full by our own cut-off on what a further molecule gains, and a missing molecule's site is as it was before the inhibitor came. Further bonds, cross-links and reactions of a molecule's leftover ligands are left out, and only a few sorts of loss were searched. A form that has given off a by-product is assumed not to return, though on a hydroxylated oxide it might, by taking a neighbouring OH's proton.", "the_inhibitor's_fate": {"Cu(111)": {"note": "These leave out its decomposition, which has no calculated rate.", "r²SCAN+rVV10": ["stays but may not fill its layer", "stays only if its by-product can't return", "doesn't stay"], "rev-vdW-DF2": ["doesn't stay", "doesn't stay", "doesn't stay"], "optB88-vdW": ["doesn't stay", "doesn't stay", "doesn't stay"]}, "SiO₂": {"r²SCAN+rVV10": ["reacts too slowly to stay", "reacts too slowly to stay", "reacts too slowly to stay"], "rev-vdW-DF2": ["reacts too slowly to stay", "reacts too slowly to stay", "reacts too slowly to stay"], "optB88-vdW": ["reacts too slowly to stay", "reacts too slowly to stay", "reacts too slowly to stay"], "HSE06-D3(BJ)": ["reacts too slowly to stay", "reacts too slowly to stay", "reacts too slowly to stay"], "ωB97M-V": ["reacts too slowly to stay", "reacts too slowly to stay", "reacts too slowly to stay"]}}, "log10_of_the_precursor's_uptake_on_Cu(111)_over_that_on_SiO₂": {"without the inhibitor": {"r²SCAN+rVV10": [0.0, -0.1, -0.5], "rev-vdW-DF2": ["-2.9 to 0.0", "-3.3 to 0.0", "-3.5 to 0.0"], "optB88-vdW": ["-1.9 to 0.0", "-2.5 to 0.0", "-2.9 to 0.0"], "spread": [2.9, 3.2, 3.0]}}, "at_250_C": {"the inhibitor": "By r²SCAN+rVV10, on Cu(111) the inhibitor stays only if its by-product can't return, and on SiO₂ it reacts too slowly to stay. On Cu(111) the layer's form lasts only if the H that it loses is carried off. On Cu(111) H₂O removes a better-held molecule of the layer in about 10^-1 s (C₆H₆N* + H₂O → aniline + OH*, +0.2 eV), which may only thin it, as it's crowded. What that leaves can differ from the calculated gap. On Cu(111) the full layer's free energy is about 1.7 eV a cell above that of the clean face, with its by-product at 0.1 Pa, so it may not fill. On Cu(111) no rate is given for the layer's loss by heat. On SiO₂ the inhibitor would react in about 10^4.9 s, so a longer dose or a slightly lower barrier would leave some of it. On SiO₂ the inhibitor's own barrier is rough, as its top is no saddle. By rev-vdW-DF2 and optB88-vdW, on Cu(111) it doesn't stay.", "without the inhibitor": "By r²SCAN+rVV10, on Cu(111) the precursor is taken up by reacting (AlEt₃ → C₆H₁₄Al* + H*, by C–H scission), at about 10^4 s⁻¹. On Cu(111) that holds only if the H that it loses doesn't return. On SiO₂ the precursor is taken up by reacting (O–H* + AlEt₃ → O–AlEt₂* + C₂H₆), at about 10^4 s⁻¹. Its calculated uptake is within tenfold on the two by r²SCAN+rVV10, but left undecided between the two by rev-vdW-DF2 and optB88-vdW. It's over 1 s⁻¹ on both by all 3 methods."}}, "run_times": {"about": "Measured hours of all the calculations that this pair draws on, most of which other records share. A card is a GPU.", "programs": ["dft", "dft", "PET-MAD-S 1.6.0", "simple-dftd3 1.7"], "r²SCAN+rVV10": {"core_hours": 1317.46}, "rev-vdW-DF2": {"core_hours": 188.2}, "optB88-vdW": {"core_hours": 196.76}, "HSE06-D3(BJ)": {"core_hours": 10.71, "card_hours": 0.09}, "ωB97M-V": {"core_hours": 42.3, "card_hours": 0.17}, "searches, and other runs": {"core_hours": 606.21, "card_hours": 0.21}}}